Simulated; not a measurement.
{"material": "amorphous Ta₇₁Bi₂₉ oxide", "nominal_atomic_percent": {"Bi": 9.03, "O": 68.85, "Ta": 22.12}, "how_its_cells_were_made": "The learned potential PET-MAD-S 1.6 cooled 6 melts of about 100 atoms (starting temperature 4300 to 4500 K) at 94 to 99 K/ps, with its pressure corrected to DFT's, to 45% of their starting temperature, and then to 300 K in a few ps. VASP, in r²SCAN+rVV10 without spin, then relaxed each glass's atoms and volume at 0 K. Springs kept the hot anions from pairing. So fast a quench leaves more disorder than a real glass has, and the composition may really crystallise or unmix.", "cells": 6, "density": {"method": "The volume that VASP's r²SCAN+rVV10 gave after the learned potential's quench.", "known_error": "It was 4% from the measured density (root mean square) in 45 oxide glasses and dense films.", "g_per_cm3": 8.11}, "thermal_conductivity": {"method": "Calculated by the harmonic theory of Allen and Feldman, in r²SCAN+rVV10 without spin, by our plane-wave PAW DFT code. That relaxed each cell's atoms again at its volume, to 0.003 eV/Å, and found its force constants by perturbation theory, at 500 eV and Γ. They were interpolated to 4×4×4 wavevectors, with the long-ranged forces of the Born charges. A mode's diffusivity sums its couplings to the others by the heat flux, and we gave that sum's delta function a Gaussian's standard deviation of 0.98 to 1.1 meV, which is four spacings of the lower half of the modes. The modes have Bose–Einstein statistics, and the structure is frozen at every temperature. Anharmonicity, the long free paths of sound waves, any electrons' heat and a film's interfaces are left out.", "known_error": "It usually reads low, and it failed its check on films. For about 55 bulk oxide glasses at room temperature, it gave a median 0.8 of the measured value, and 0.65 to 1.1 for eight in ten. About a quarter of those were measured as diffusivities, which we multiplied by our own heat capacities. For 19 oxide and nitride films the median was 0.8 too, but that range was 0.5 to 1.6, and it predicted the changes between one laboratory's films no better than assuming none. In–Zn and In–Ga–Zn oxides read 0.45 to 0.75, and no oxide of Hf or Zr could be checked. Other temperatures are nearly unchecked, and the cold values can be much lower still, as Si₃N₄'s was at 100 K.", "numerical_tests": "In tests on three to fourteen oxide cells each, other k-points, a higher cutoff or HSE06 moved the value at 300 K by under 2%. Twice the atoms moved Al₂O₃'s by 2%, and SiO₂'s by −1 ± 8%. VASP's force constants, with our own sum, agreed within 3% in two cells.", "cautions": ["Some of these results are doubtful; see the notes after them."], "at_300_k_w_per_m_k": 0.629, "its_standard_error_over_the_cells": 0.02, "by_cell_at_300_k_w_per_m_k": {"1": 0.664, "2": 0.639, "3": 0.678, "4": 0.634, "5": 0.584, "6": 0.578}, "thermal_diffusivity_at_300_k_mm2_per_s": 0.286, "by_temperature_w_per_m_k": {"100 K": 0.325, "150 K": 0.437, "200 K": 0.522, "250 K": 0.584, "300 K": 0.629, "400 K": 0.688, "500 K": 0.722, "600 K": 0.742}, "notes_on_the_results": {"cautions": ["In cells 3 and 4, some interpolated modes away from Γ are imaginary, and are left out."]}}, "minimum_thermal_conductivity": {"method": "Cahill and Pohl's formula, for comparison, with the speeds of sound from Voigt's averages of VASP's r²SCAN+rVV10 elastic constants. For those a learned potential proposed how the ions follow a strain.", "known_error": "For about 75 oxides and nitrides, the value at 300 K was a median 1.0 times the measured one, and 0.7 to 1.6 for eight in ten. Such cells' Young's moduli average about a fifth under the measured ones, so the speeds are probably a tenth low.", "longitudinal_and_transverse_speeds_km_per_s": [3.49, 1.95], "at_300_k_w_per_m_k": 0.66, "at_high_temperature_w_per_m_k": 0.7}, "thermodynamics": {"method": "Our harmonic sums over the same r²SCAN+rVV10 modes of our DFT code, at constant volume.", "known_error": "They weren't checked against measurements. They leave out anharmonicity, expansion, the glass transition and the configurational entropy.", "heat_capacity_j_per_g_k": {"100 K": 0.126, "150 K": 0.179, "200 K": 0.219, "250 K": 0.249, "300 K": 0.271, "400 K": 0.301, "500 K": 0.318, "600 K": 0.328}, "vibrational_entropy_at_300_k_j_per_k_and_mole_of_atoms": 22.3, "zero_point_energy_mev_per_atom": 66.6}, "vibrations": {"method": "Our sums over the same harmonic r²SCAN+rVV10 modes and Allen–Feldman diffusivities of our DFT code, with the cells pooled. A participation ratio is 1 where all atoms share a mode's energy equally.", "known_error": "They weren't checked against measurements. In four cells of various glasses, VASP's wavenumbers agreed within about 5 cm⁻¹ (root mean square). So small a cell describes the lowest band poorly, and overstates a localised mode's participation ratio.", "columns": ["per cent of the modes", "their mean diffusivity in mm²/s", "per cent of the conductivity at 300 K", "their mean participation ratio at Γ", "per cent of the infrared intensity at Γ, by the Born charges of every cell"], "by_wavenumber_per_cm": {"0 to 100": [14.7, 0.39, 26.0, 0.22, 1.6], "100 to 200": [18.2, 0.27, 21.7, 0.34, 6.0], "200 to 300": [15.5, 0.263, 16.6, 0.36, 15.1], "300 to 400": [13.3, 0.286, 14.0, 0.33, 16.1], "400 to 500": [11.3, 0.227, 8.1, 0.25, 14.5], "500 to 600": [8.1, 0.244, 5.2, 0.19, 16.4], "600 to 700": [8.4, 0.266, 4.9, 0.21, 17.8], "700 to 800": [4.0, 0.287, 2.0, 0.2, 6.6], "800 to 900": [4.3, 0.198, 1.1, 0.16, 4.0], "900 to 1000": [2.2, 0.123, 0.3, 0.08, 1.7], "1000 to 1100": [0.1, 0.013, 0.0, 0.04, 0.1]}}, "dielectric_response": {"method": "Perturbation theory in r²SCAN+rVV10 by our DFT code, on a shifted 2×2×2 mesh, with the ions' part from the harmonic modes at Γ. One soft mode can dominate that part in a cell, so these are medians over every cell.", "known_error": "These weren't themselves checked against measurements. In 356 oxide cells both constants were a median 2% above those of a method in VASP, whose static constant erred by about 25% against measured oxides. That one was 1.6 to 1.8 times too high for five of nine films with much La or Zr, and only 0.4 to 0.6 of the four highest measured constants, those of Nb₂O₅, SrTa₂O₆, LaLuO₃ and a bismuth borate.", "electronic_dielectric_constant": 4.61, "static_dielectric_constant": 26.2, "mean_born_charges_e": {"Bi": 4.44, "O": -2.57, "Ta": 6.17}}, "run_times": ["r²SCAN+rVV10 relaxation, perturbation theory with a field and Allen–Feldman sums in our DFT code, 6 runs (96 to 103 atoms): 540 to 732 s each on 16 vCPUs (AMD EPYC)."]}